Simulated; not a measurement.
{"formula": "LiH", "space_group": "Fm-3m", "property": "orbital make-up of the electronic states", "method": {"name": "r²SCAN, with Löwdin's projections of the states", "program": "our DFT code", "known_error": "In our tests on 61 crystals, our DFT code and VASP agreed within 0.05 eV on a centre and 1 point on a share nine times in ten, but another choice of orbitals often changes a share by 10 to 60% of itself, and typically moves a centre by 0.1 eV, or by 0.3 for an early metal's d and 0.7 for a metal's p."}, "notes": ["Our DFT code projects the states on free atoms' orbitals, made orthogonal by Löwdin's method, and our own script averages over energy, so counts and shares are approximate.", "A shell's centre is the mean energy of the middle 80% of its filled states, over all its element's atoms, and its marks are the means around their 10% and 90% points. Its count includes its share of the bonds, so a formally empty shell has one too.", "Energies are from the valence-band top, and states are counted down to −12 eV. A shell may have gaps between its marks, so its centre is a mean and needn't be a level. Weight in a distant band can pull a mark far out, and the centre too.", "The shares of the highest filled and the lowest empty state are means over any states that are degenerate with them. Those within 0.3 eV can differ, since a flatter band nearby can outweigh that state.", "The remaining notes are on the crystal's structure and ground state.", "The gap in r²SCAN is typically 20 to 30% too narrow, by our tests."], "caution": "Some of these results are doubtful; see the notes after them.", "structure": {"cell": {"a": 4.005}, "sites": [["Li", "4a", 0, 0, 0], ["H", "4b", 0.5, 0.5, 0.5]], "relaxed_in": "r²SCAN", "starting_structure": "a measured one, of the deuterated compound, from the Crystallography Open Database"}, "values": {"filled_shells": {"H 1s": {"electrons_per_atom": 1.6, "centre_eV": -2.01, "lower_mark_eV": -3.8, "upper_mark_eV": -0.5}}, "shares_within_0.3_eV_of_the_valence_band_top_percent": {"H 1s": 95, "the rest": 5}, "shares_within_0.3_eV_of_the_conduction_band_bottom_percent": {"H 1s": 1, "the rest": 99}, "shares_of_the_highest_filled_state_percent": {"H 1s": 94, "the rest": 6}, "shares_of_the_lowest_empty_state_percent": {"the rest": 100}}, "ground_state": {"method": "r²SCAN", "program": "our DFT code", "energy_above_hull_meV_per_atom": 0, "magnetic_order": "none"}, "notes_on_the_results": {"notes": ["The rest of the states lies in shells that aren't named, such as most elements' outer s, or in no orbital, as between the atoms. At the conduction-band bottom it is so large that the named shells are a poor description. Most metals' empty p shells aren't projected on, so their neighbours' counts and shares take in part of that weight.", "The remaining notes are on the crystal's structure and ground state.", "Its volume ends 5% smaller than in the measured structure from which it began, which is beyond the usual error."]}, "run_times": {"this_property": ["Our DFT code, r²SCAN single point with density of states (2 atoms, 11×11×11 k-mesh, 24×24×24 k-mesh for the density of states): 2 s on 4 vCPUs (AMD EPYC)."]}}